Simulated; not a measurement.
{"material": "amorphous SiO₂/largely crystalline HfO₂ with an oxide layer of 50% La and 50% Ra", "family": "dipole layers between amorphous silica and largely crystalline hafnia", "design": {"dopant": "La", "codopant": "Ra", "share": 50}, "added_cations_1e14_per_cm2": {"La": 3.63, "Ra": 3.63}, "method": "Learned potentials made this structure. NEP89 quenched the two films, and PET-MAD relaxed them, and then, with every mass set to 25 u, melted the middle of the stack at 5000 K, held it at 3200 K for 4.5 ps, cooled it to 1400 K in 9 ps and then to 100 K, and relaxed it. r²SCAN at 500 eV (PAW, Γ point, dipole correction) then relaxed it for up to 12 steps, towards 0.12 eV/Å. Atoms tagged 0 stayed where the potentials put them, and those tagged 2 moved as one body. The undoped stacks' and crystalline oxides' values were calculated beforehand in the DFT code, with the same PAW files. A threshold shift is the vacuum step of a blank, which is the same stack with a layer of HfO₂, less this stack's.", "check_against_measurements": "This method missed its check: for six elements, differences between mean shifts were 0.32 V off, where 0.25 was allowed and predicting no change gives 0.44. That supports a large change's direction, and not its size. The other quantities are unchecked. No measured shift was compared for Ra.", "limits": "There is no silicon channel, gate metal or fixed charge, and the layer was put at the interface by hand. The potentials have no explicit long-range electrostatics. PET-MAD's energies favour large dipoles more than r²SCAN's do, so it probably exaggerates differences between layers. The slab's free faces can set its gap. The melt's height is fixed by an assumed volume for each oxide, which the added thickness mostly repeats.", "note": "This is one small glass. Its step scatters from glass to glass by 0.6 to 1.2 V, depending on the layer, so only the mean of many is a prediction. A state's shares are as the DFT code divides it among the atoms, and another division would give other shares.", "zero_of_the_shifts": "The blank only adds HfO₂ to HfO₂, which should shift nothing, yet its vacuum step lies 0.26 ± 0.05 V from that of the stack with no layer, for an unknown cause. So the zero of these shifts is unsure by about that much, and those from the blank were mostly more negative than the measured ones.", "threshold_shift_of_all_cells_V": {"mean": -1.103, "standard_error": 0.084, "cells": 127, "mean_from_the_stack_with_no_layer": -0.842}, "r2SCAN": {"vacuum_step_hafnia_less_silica_eV": 0.581, "slab_gap_eV": 3.229, "highest_filled_state_shares": {"O": 0.95, "Si": 0.0, "Hf": 0.05, "Ra": 0.0, "La": 0.0}, "lowest_empty_state_shares": {"O": 0.57, "Si": 0.08, "Hf": 0.01, "Ra": 0.2, "La": 0.14}, "threshold_shift_V": -2.199, "largest_force_left_eV_per_angstrom": 0.762, "dopants": {"La": {"effective_coordination_number": 5.24, "oxygen_bond_angstrom": 2.414, "share_of_its_oxygens_on_Si": 0.6, "share_of_its_oxygens_on_Hf": 0.45}, "Ra": {"effective_coordination_number": 4.85, "oxygen_bond_angstrom": 2.748, "share_of_its_oxygens_on_Si": 0.53, "share_of_its_oxygens_on_Hf": 0.47}}, "Si_O_Si_bridges": 43, "oxygens_on_one_Si": 11, "O_O_bonds": 0}, "structure_from_the_learned_potentials": {"cell_angstrom": [10.5, 10.5, 30.0], "elements": "O O O O Si O Si O O O O O Si O O Si Si Si O Si Si O O O Si O Si O O Si O O O Si O O O O O Si Si O O Si O O O O O Si Si O O O O O O Si Si O Si O O O Si Si O O Si O O Si O O Hf Hf O O O O O O O O O Hf Hf O Hf O Hf Hf Hf Hf O O Hf O Hf O O O O O O O O Hf Hf O Hf Hf Hf O O O Hf O O O O O O Hf O Hf O O O O O O Hf Hf O O O Hf O O O O Hf Hf O O Ra La O La O O O La O La O O Ra O Ra Ra", "tags": "101100001101111010111001000011101101111100010001011101000000111001010010112112121122211212111222212212111212222211222221211211111212212111122212111111111111111111", "positions_angstrom": [[4.191, 8.676, 9.847], [8.443, 6.073, 7.893], [2.29, 2.191, 13.25], [5.077, 9.963, 12.012], [9.724, 2.888, 8.374], [2.887, 0.908, 8.079], [4.263, 3.494, 7.046], [10.034, 6.24, 5.883], [0.73, 8.956, 10.264], [2.822, 5.495, 14.688], [4.219, 4.968, 6.38], [9.999, 6.609, 10.318], [3.562, 1.755, 9.271], [4.761, 6.158, 10.529], [7.755, 9.253, 14.602], [7.697, 0.242, 5.904], [2.633, 2.94, 11.785], [8.454, 5.959, 6.26], [1.012, 3.388, 11.63], [3.586, 6.925, 14.443], [4.368, 5.5, 11.971], [3.634, 6.554, 8.241], [2.22, 6.694, 6.077], [9.088, 3.328, 12.361], [1.938, 1.7, 6.992], [7.77, 4.581, 5.67], [6.352, 8.117, 6.164], [4.83, 7.526, 6.019], [8.026, 4.89, 10.355], [5.106, 9.933, 10.41], [6.829, 2.712, 11.194], [3.028, 2.708, 6.29], [8.911, 8.843, 9.085], [9.099, 5.604, 9.337], [8.655, 2.882, 7.187], [9.068, 2.296, 9.823], [5.639, 4.65, 12.546], [4.879, 7.518, 15.117], [2.482, 1.898, 10.463], [8.308, 3.348, 10.967], [7.491, 9.409, 8.547], [9.236, 10.458, 5.46], [0.541, 7.594, 7.978], [0.824, 7.418, 10.877], [6.641, 9.567, 5.432], [3.904, 3.24, 8.639], [10.012, 4.357, 9.009], [6.664, 9.63, 9.936], [6.643, 8.289, 7.746], [3.716, 7.128, 9.728], [5.778, 2.997, 12.394], [0.791, 7.436, 12.503], [7.672, 0.173, 7.538], [1.709, 10.042, 12.991], [0.144, 10.117, 7.745], [0.609, 8.67, 5.577], [5.844, 3.1, 6.876], [0.024, 8.908, 8.826], [0.727, 7.261, 6.377], [7.322, 1.73, 5.352], [1.209, 8.654, 13.613], [4.327, 2.441, 11.911], [2.245, 6.873, 10.384], [1.306, 0.767, 5.82], [0.179, 10.134, 6.115], [9.115, 9.831, 13.985], [0.671, 2.4, 7.793], [5.998, 2.231, 13.782], [3.73, 6.478, 6.644], [7.495, 7.1, 5.618], [4.814, 0.838, 9.688], [7.357, 3.101, 6.258], [3.568, 2.251, 16.091], [7.883, 7.352, 19.01], [7.477, 7.122, 24.22], [1.084, 3.647, 20.453], [10.352, 5.433, 20.957], [8.625, 1.872, 24.648], [5.21, 3.772, 18.91], [8.951, 3.624, 22.835], [7.512, 2.094, 20.204], [7.611, 8.885, 20.945], [3.375, 5.369, 24.646], [0.977, 3.62, 22.642], [0.938, 8.872, 24.601], [1.317, 0.131, 20.508], [9.164, 1.685, 19.158], [8.626, 8.87, 24.648], [6.262, 3.642, 20.569], [6.226, 3.624, 22.635], [3.792, 8.812, 19.411], [2.789, 4.067, 16.316], [1.27, 7.046, 20.502], [7.477, 3.622, 24.222], [3.381, 8.876, 24.644], [6.185, 8.874, 24.589], [4.817, 8.874, 23.115], [10.054, 3.647, 19.074], [10.069, 8.873, 23.126], [3.38, 1.873, 24.644], [7.574, 5.21, 20.306], [3.696, 3.622, 22.827], [2.258, 1.96, 20.379], [10.375, 7.209, 18.99], [10.398, 8.88, 21.043], [3.701, 7.123, 22.835], [2.568, 10.329, 18.789], [4.816, 1.874, 23.114], [7.48, 0.121, 24.221], [0.936, 1.874, 24.603], [10.068, 1.874, 23.127], [2.23, 3.621, 24.225], [6.45, 0.104, 20.466], [10.442, 0.026, 18.989], [8.949, 7.126, 22.83], [6.18, 5.373, 24.592], [2.23, 7.122, 24.226], [6.227, 7.121, 22.633], [0.979, 7.125, 22.641], [5.099, 8.845, 21.002], [3.7, 0.125, 22.828], [9.045, 1.885, 17.208], [5.121, 1.816, 20.951], [2.235, 0.122, 24.226], [2.393, 3.858, 18.309], [6.481, 7.111, 20.537], [8.304, 5.321, 17.224], [2.387, 8.849, 20.868], [0.938, 3.694, 15.463], [0.932, 5.377, 24.593], [2.36, 5.244, 20.522], [8.623, 5.375, 24.644], [4.814, 5.372, 23.117], [3.871, 5.454, 19.017], [6.184, 1.875, 24.588], [5.225, 10.303, 18.897], [5.199, 7.197, 18.956], [9.102, 5.542, 19.0], [9.642, 0.857, 14.228], [8.953, 0.122, 22.835], [0.979, 0.122, 22.646], [6.228, 0.122, 22.635], [9.1, 8.888, 19.555], [10.064, 5.376, 23.12], [10.312, 1.804, 20.964], [2.394, 8.066, 14.537], [7.422, 3.247, 15.951], [0.757, 4.611, 13.492], [3.056, 4.567, 11.918], [4.016, 0.807, 13.765], [5.072, 5.445, 20.95], [7.927, 10.45, 18.985], [10.375, 8.829, 14.551], [0.086, 1.188, 12.011], [2.66, 7.175, 18.926], [3.886, 1.791, 18.704], [4.144, 5.341, 17.027], [9.113, 9.683, 12.355], [6.837, 7.593, 16.624], [4.056, 6.815, 12.841], [0.711, 1.016, 16.314], [7.034, 8.017, 12.33]]}, "structure_after_r2SCAN": {"cell_angstrom": [10.5, 10.5, 30.0], "elements": "O O O O Si O Si O O O O O Si O O Si Si Si O Si Si O O O Si O Si O O Si O O O Si O O O O O Si Si O O Si O O O O O Si Si O O O O O O Si Si O Si O O O Si Si O O Si O O Si O O Hf Hf O O O O O O O O O Hf Hf O Hf O Hf Hf Hf Hf O O Hf O Hf O O O O O O O O Hf Hf O Hf Hf Hf O O O Hf O O O O O O Hf O Hf O O O O O O Hf Hf O O O Hf O O O O Hf Hf O O Ra La O La O O O La O La O O Ra O Ra Ra", "tags": "101100001101111010111001000011101101111100010001011101000000111001010010112112121122211212111222212212111212222211222221211211111212212111122212111111111111111111", "positions_angstrom": [[4.142, 8.661, 9.8], [8.443, 6.073, 7.893], [2.372, 1.979, 13.217], [5.104, 9.84, 11.987], [9.724, 2.888, 8.374], [2.887, 0.908, 8.079], [4.263, 3.494, 7.046], [10.034, 6.24, 5.883], [0.74, 8.944, 10.251], [3.301, 5.225, 14.818], [4.219, 4.968, 6.38], [9.948, 6.634, 10.265], [3.49, 1.789, 9.314], [4.72, 6.186, 10.595], [7.795, 9.106, 14.554], [7.697, 0.242, 5.904], [2.622, 2.969, 11.88], [8.454, 5.959, 6.26], [1.008, 3.504, 11.988], [3.715, 6.807, 14.614], [4.452, 5.497, 12.058], [3.634, 6.554, 8.241], [2.22, 6.694, 6.077], [8.932, 3.004, 12.31], [1.938, 1.7, 6.992], [7.77, 4.581, 5.67], [6.352, 8.117, 6.164], [4.83, 7.526, 6.019], [8.039, 4.816, 10.367], [5.063, 9.89, 10.396], [6.736, 2.66, 10.966], [3.028, 2.708, 6.29], [8.908, 8.846, 9.063], [9.073, 5.572, 9.352], [8.655, 2.882, 7.187], [9.064, 2.244, 9.749], [5.745, 4.595, 12.465], [4.724, 7.679, 15.461], [2.356, 2.092, 10.432], [8.251, 3.218, 10.895], [7.491, 9.409, 8.547], [9.236, 10.458, 5.46], [0.541, 7.594, 7.978], [0.779, 7.399, 10.858], [6.641, 9.567, 5.432], [3.904, 3.24, 8.639], [10.012, 4.357, 9.009], [6.627, 9.648, 9.895], [6.643, 8.289, 7.746], [3.678, 7.109, 9.746], [5.792, 2.944, 12.255], [0.705, 7.379, 12.465], [7.672, 0.173, 7.538], [1.885, 9.827, 13.224], [0.144, 10.117, 7.745], [0.609, 8.67, 5.577], [5.844, 3.1, 6.876], [0.024, 8.908, 8.826], [0.727, 7.261, 6.377], [7.322, 1.73, 5.352], [1.213, 8.45, 13.67], [4.304, 2.478, 11.812], [2.204, 6.836, 10.379], [1.306, 0.767, 5.82], [0.179, 10.134, 6.115], [9.174, 9.712, 14.025], [0.671, 2.4, 7.793], [6.084, 2.139, 13.6], [3.73, 6.478, 6.644], [7.495, 7.1, 5.618], [4.683, 0.81, 9.757], [7.357, 3.101, 6.258], [3.927, 1.795, 15.98], [8.434, 6.825, 18.757], [8.099, 6.588, 24.072], [1.675, 3.148, 20.311], [10.948, 4.92, 20.813], [9.247, 1.339, 24.5], [5.756, 3.222, 18.813], [9.573, 3.09, 22.687], [8.101, 1.565, 20.129], [8.219, 8.307, 20.785], [3.997, 4.835, 24.497], [1.599, 3.086, 22.494], [1.56, 8.338, 24.452], [1.881, -0.395, 20.342], [9.725, 1.169, 19.055], [9.248, 8.337, 24.5], [6.866, 3.104, 20.431], [6.848, 3.091, 22.487], [4.352, 8.294, 19.266], [3.3, 3.662, 16.328], [1.833, 6.525, 20.361], [8.099, 3.089, 24.073], [4.003, 8.342, 24.496], [6.806, 8.34, 24.441], [5.439, 8.341, 22.966], [10.636, 3.136, 18.96], [10.69, 8.339, 22.978], [4.002, 1.339, 24.496], [8.148, 4.672, 20.057], [4.318, 3.089, 22.679], [2.837, 1.43, 20.218], [10.959, 6.656, 18.82], [10.98, 8.346, 20.862], [4.323, 6.589, 22.687], [3.121, 9.798, 18.624], [5.438, 1.341, 22.966], [8.102, -0.412, 24.073], [1.558, 1.34, 24.454], [10.69, 1.34, 22.979], [2.852, 3.087, 24.077], [7.022, -0.431, 20.332], [11.005, -0.486, 18.808], [9.571, 6.592, 22.682], [6.802, 4.84, 24.444], [2.852, 6.589, 24.077], [6.849, 6.587, 22.485], [1.601, 6.592, 22.493], [5.699, 8.313, 20.846], [4.322, -0.408, 22.68], [9.57, 1.407, 17.143], [5.706, 1.273, 20.802], [2.857, -0.412, 24.078], [2.938, 3.407, 18.277], [7.1, 6.577, 20.372], [8.995, 4.78, 16.932], [2.983, 8.343, 20.728], [1.395, 3.513, 15.57], [1.554, 4.843, 24.445], [2.964, 4.743, 20.465], [9.244, 4.842, 24.496], [5.436, 4.838, 22.968], [4.462, 4.93, 18.984], [6.806, 1.342, 24.44], [5.788, 9.787, 18.767], [5.755, 6.655, 18.856], [9.683, 5.011, 18.735], [9.687, 0.736, 14.343], [9.575, -0.411, 22.687], [1.601, -0.412, 22.497], [6.85, -0.412, 22.487], [9.661, 8.345, 19.366], [10.686, 4.842, 22.972], [10.921, 1.269, 20.825], [2.163, 7.45, 14.551], [8.105, 2.637, 15.59], [1.137, 4.818, 13.897], [3.102, 4.608, 12.078], [4.191, 0.697, 13.785], [5.684, 4.918, 20.82], [8.498, 9.938, 18.903], [10.413, 8.721, 14.617], [0.126, 1.24, 12.222], [3.23, 6.637, 18.808], [4.46, 1.255, 18.582], [4.784, 4.835, 16.959], [9.252, 9.64, 12.393], [6.996, 6.779, 16.505], [4.321, 6.777, 13.037], [1.216, 0.469, 16.252], [7.084, 8.031, 12.29]]}, "run_times": ["melt and quench of 2 cells with the learned potential PET-MAD, 64 runs (162 atoms): 2,928 to 5,736 s each on 4 vCPUs (AMD EPYC, Intel Xeon).", "r²SCAN relaxation, 128 runs (162 atoms): 255 to 2,929 s each on 16 vCPUs (AMD EPYC, Intel Xeon).", "HSE06 single point, 4 runs (162 atoms): 498 to 577 s each on 16 vCPUs (AMD EPYC)."]}